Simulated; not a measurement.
{"formula": "Ba5AgIn2", "space_group": "I4/mcm", "property": "electric field gradients and quadrupole couplings", "method": {"name": "r²SCAN", "program": "dft", "known_error": "In our tests on 74 crystals, none a known magnet or with a U, 83 quadrupole couplings lay typically 10% from the measured ones, but small ones can be far off, and in four salts with nearly degenerate d orbitals Fe's Mössbauer splittings were mostly 1.6 to 3 times too large."}, "notes": ["The gradients are for atoms at rest. Vzz is the tensor's principal value of largest size. A coupling is the size of eQVzz/h, for the isotope's tabulated quadrupole moment Q (Stone, IAEA, INDC(NDS)-0833, 2021). A site's number counts its element's sites in the structure's order.", "Spin–orbit coupling is left out, which can move the gradients at and beside In. In our tests it moved some heavy elements' by next to nothing, and Bi's in Bi₂Se₃ by over half.", "The gradients are those of the magnetic state, whose order, uneven filling of the orbitals or slight distortion can give a site a gradient or an asymmetry that the structure's symmetry forbids. Where it makes a site's atoms differ, the largest is given. An NQR line leaves out the hyperfine field of that order, which would split it."], "caution": "Some of these results are doubtful; see the notes after them.", "structure": {"cell": {"a": 9.058, "c": 17.494}, "sites": [["Ba", "4c", 0, 0, 0], ["Ba", "16l", 0.1705, 0.6705, 0.1439], ["Ag", "4a", 0, 0, 0.25], ["In", "8h", 0.3839, 0.8839, 0]], "relaxed_in": "r²SCAN", "starting_structure": "a calculated one from the Alexandria database"}, "values": {"sites": {"Ba1": {"Vzz_1e21_V_per_m2": 10.2, "asymmetry": 0.0, "isotope": "137Ba", "quadrupole_coupling_size_MHz": 58.1, "highest_NQR_line_MHz": 29.1}, "Ba2": {"Vzz_1e21_V_per_m2": -3.3, "asymmetry": 0.19, "isotope": "137Ba", "quadrupole_coupling_size_MHz": 18.8, "highest_NQR_line_MHz": 9.47}, "Ag": {"Vzz_1e21_V_per_m2": -5.8, "asymmetry": 0.0}, "In": {"Vzz_1e21_V_per_m2": 5.83, "asymmetry": 0.14, "Vzz_axis": "at right angles to c", "isotope": "115In", "quadrupole_coupling_size_MHz": 109, "highest_NQR_line_MHz": 18.1}}}, "ground_state": {"method": "r²SCAN", "program": "dft", "energy_above_hull_meV_per_atom": null, "magnetic_order": "antiferromagnetic", "kind_of_order_is_decided_in_this_method": false}, "notes_on_the_results": {"notes": ["Among the atoms of In, Vzz lies along 2 different directions.", "By Löwdin's projections, In's p orbital along the axis of Vzz holds 0.72 electrons, and the two across it 0.81 each on average. These counts move charge from anions to cations, so they compare only between sites with like neighbours, and to about 0.03 electron. In our tests an imbalance of under 0.2 electron followed the gradient poorly.", "At Ba1, Ba2 and Ag, a coarser mesh of k-points may change the gradient by up to a quarter, or by 0.04 × 10²¹ V/m² where it is small.", "The remaining notes are on the crystal's structure and ground state.", "The magnetic order is undecided, since the lowest states are too close to rank with confidence. Each spin is spread over several atoms or lies between them. The spin density's absolute value adds up to 1.01 μB per formula unit, and the moments within atomic spheres, without their signs, to 0.14. The state that counts as parallel spins has a net moment of 0.30 μB per formula unit, though part of that state's own spin density is opposed, so that its absolute value adds up to 1.25. DFT often gives a metal weak moments that the real one lacks, so this one's may not be real."]}, "run_times": {"this_property": ["r²SCAN single point with electric field gradients, 2 runs (16 atoms, spin-polarised): 7.0 min (147 k-points) and 8.4 min (245 k-points) on 4 vCPUs (Intel Xeon).", "r²SCAN single point (16 atoms, 147 k-points, spin-polarised): 17 min on 4 vCPUs (Intel Xeon).", "Together these used 2.2 vCPU-hours."]}}